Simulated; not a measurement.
{"formula": "CuAsO4", "space_group": "C2/c", "property": "orbital make-up of the electronic states", "method": {"name": "r²SCAN, with Löwdin's projections of the states", "program": "our DFT code", "known_error": "In our tests on 61 crystals, our DFT code and VASP agreed within 0.05 eV on a centre and 1 point on a share nine times in ten, but another choice of orbitals often changes a share by 10 to 60% of itself, and typically moves a centre by 0.1 eV, or by 0.3 for an early metal's d and 0.7 for a metal's p."}, "notes": ["Our DFT code projects the states on free atoms' orbitals, made orthogonal by Löwdin's method, and our own script averages over energy, so counts and shares are approximate.", "A shell's centre is the mean energy of the middle 80% of its filled states, over all its element's atoms, and its marks are the means around their 10% and 90% points. Its count includes its share of the bonds, so a formally empty shell has one too.", "What a shell has below the lowest energy that is counted, as in the 2s bands of N, O and F, is left out, so its count can be short.", "Energies are from the valence-band top, and states are counted down to −12 eV, or −17 for As 4s. A shell may have gaps between its marks, so its centre is a mean and needn't be a level. Weight in a distant band can pull a mark far out, and the centre too.", "The shares of the highest filled and the lowest empty state are means over any states that are degenerate with them. Those within 0.3 eV can differ, since a flatter band nearby can outweigh that state.", "The rest of the states lies in shells that aren't named, such as most elements' outer s, or in no orbital, as between the atoms. Most metals' empty p shells aren't projected on, so their neighbours' counts and shares take in part of that weight.", "The remaining notes are on the crystal's structure and ground state.", "In our tests on oxides and fluorides of Cu or Ag that is beyond divalent, the gap in r²SCAN was typically 45 to 65% narrower than HSE06's, which may itself be too wide."], "structure": {"cell": {"a": 7.701, "b": 5.89, "c": 7.19, "beta": 96.91}, "sites": [["Cu", "4c", 0.25, 0.25, 0], ["As", "4e", 0, 0.0642, 0.25], ["O", "8f", 0.0277, 0.229, 0.061], ["O", "8f", 0.1932, 0.0771, 0.7918]], "relaxed_in": "r²SCAN", "starting_structure": "a calculated one, made by putting other elements into a structure from the Materials Project or the Crystallography Open Database and relaxing it with the learned potential PET-OMat"}, "values": {"filled_shells": {"Cu 3d": {"electrons_per_atom": 9.0, "centre_eV": -2.61, "lower_mark_eV": -5.2, "upper_mark_eV": -0.8}, "As 4s": {"electrons_per_atom": 0.6, "centre_eV": -8.74, "lower_mark_eV": -9.0, "upper_mark_eV": -5.5}, "As 4p": {"electrons_per_atom": 1.2, "centre_eV": -4.8, "lower_mark_eV": -6.2, "upper_mark_eV": -1.9}, "O 2p": {"electrons_per_atom": 4.9, "centre_eV": -2.64, "lower_mark_eV": -6.3, "upper_mark_eV": -0.5}}, "shares_within_0.3_eV_of_the_valence_band_top_percent": {"O 2p": 81, "Cu 3d": 17, "the rest": 1}, "shares_within_0.3_eV_of_the_conduction_band_bottom_percent": {"O 2p": 53, "Cu 3d": 39, "As 4p": 2, "the rest": 5}, "shares_of_the_highest_filled_state_percent": {"O 2p": 87, "Cu 3d": 12, "the rest": 1}, "shares_of_the_lowest_empty_state_percent": {"O 2p": 50, "Cu 3d": 41, "As 4p": 3, "the rest": 6}}, "ground_state": {"method": "r²SCAN", "program": "our DFT code", "energy_above_hull_meV_per_atom": 57, "magnetic_order": "none"}, "run_times": {"this_property": ["Our DFT code, r²SCAN single point with density of states (12 atoms, 144 k-points, 1,152-point k-mesh for the density of states): 26 s on 16 vCPUs (Intel Xeon)."]}}